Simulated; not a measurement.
{"formula": "RbTlAgF6", "space_group": "C2", "property": "magnetic ground state among collinear orders", "method": {"name": "r²SCAN", "program": "dft", "known_error": "On insulators without a U in our tests, it told rightly whether a magnet has a net moment or is an antiferromagnet in 124 of 135, missed measured ordered moments by 0.4 μB on average, and gave an order to 9 of 22 that really have none. Its competing phases and elements may have used any of our builds. Put on one zero, their energies agreed within 0.13 meV per atom in nine of ten, but about one magnetic run in fifty ended in another state."}, "notes": ["The moments are spins alone, and a site's is that within a sphere whose radius is about 0.4 of its atom's shortest bond.", "A label such as F1 counts that element's sites, in the structure's order.", "The values with spin–orbit coupling rest on a further run, with no atom moved and the spins started along c. All the others leave it out."], "caution": "Some of these results are doubtful; see the notes after them.", "structure": {"cell": {"a": 6.139, "b": 9.863, "c": 5.916, "beta": 92.45}, "sites": [["Rb", "2a", 0, 0, 0], ["Tl", "2b", 0, 0.664, 0.5], ["Ag", "2b", 0, 0.3225, 0.5], ["F", "4c", 0.1398, 0.4866, 0.6841], ["F", "4c", 0.1681, 0.7934, 0.7313], ["F", "4c", 0.1881, 0.1749, 0.6804]], "relaxed_in": "r²SCAN", "starting_structure": "a calculated one from the Alexandria database"}, "values": {"magnetic_order": "ferromagnetic", "kind_of_order_is_decided_in_this_method": false, "net_moment_μB_per_formula_unit": 1.0, "magnetisation_T": 0.065, "site_moments_μB": {"Ag": 0.58, "F1": 0.1, "F3": 0.1}, "with_spin_orbit": {"sizes_of_spin_moments_μB": {"Ag": 0.58}, "net_spin_moment_μB_per_formula_unit": 0.99}, "without_it_on_the_same_k_points": {"sizes_of_spin_moments_μB": {"Ag": 0.58}, "net_spin_moment_μB_per_formula_unit": 1.0}, "list_of_orders": [{"order": "spins opposed in none of the Ag–Ag pairs at 5.81 Å and all at 5.92 Å", "energy_meV_per_magnetic_atom": 0.0}, {"order": "parallel spins", "energy_meV_per_magnetic_atom": 0}, {"order": "spins opposed in half of the Ag–Ag pairs at 5.81 Å and none at 5.92 Å", "energy_meV_per_magnetic_atom": 0.2}, {"order": "spins opposed in half of the Ag–Ag pairs at 5.81 Å and all at 5.92 Å", "energy_meV_per_magnetic_atom": 0.2}, {"order": "spins opposed in all of the Ag–Ag pairs at 5.81 Å and all at 5.92 Å", "energy_meV_per_magnetic_atom": 0.2}]}, "ground_state": {"method": "r²SCAN", "program": "dft", "energy_above_hull_meV_per_atom": 59}, "notes_on_the_results": {"notes": ["By their coarse meshes of k-points, the list's energies can be several meV off.", "The lowest orders that were compared lie within 1 meV per magnetic atom of each other, so in this method the crystal would order only below about 10 K, if at all, unless other pairs of spins couple more strongly.", "The magnetic order is undecided, since the lowest states are too close to rank with confidence. One of them has opposed spins and no net moment, and the values are for another.", "This is the lowest state found from seven collinear starts. The list's distances and energies, per Ag, are from rougher runs with fewer k-points, on the structure relaxed from parallel spins. With the full k-points, and relaxed only where that promised a gain, the best other state lies within 0.1 meV per Ag of it. In the rougher runs, an opposed order at +0.2 meV per Ag has a gap in r²SCAN that is 0.07 eV wider than parallel spins'. The list leaves out further states, from +0.3 up.", "Without a U, the gap in r²SCAN of a compound with moments on an open d shell can be several times too narrow."]}}